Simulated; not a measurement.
{"formula": "PbCu2O2", "space_group": "C2/c", "property": "the gap in a hybrid that is tuned to an exact condition in this crystal", "method": {"name": "an optimally tuned hybrid, starting from the crystal as relaxed in r²SCAN", "program": "Our DFT code; Quantum ESPRESSO 7.5 and the patched development version 8.0dev_s227 for the tuning; Wannier90 4.0.3", "run_in": "an optimally tuned hybrid with spin–orbit coupling", "in_general": "It is a PBE-based variant of Wing et al.'s hybrid (arXiv:2012.03278). Exact exchange has a share 1/ε∞ at long range. At short range it is tuned until removing an electron from a valence Wannier function costs its level's depth. Elements beyond Ni bring spin–orbit coupling. On 16 simple solids' measured cells, ours missed measured gaps by 0.13 eV on average, 0.4 at worst, allowing for omitted zero-point motion. Quantum ESPRESSO gives the energies, Wannier90 the function, pydefect the images' term and our DFT code the bands. Our own scripts find the share and the function's level and spread, and take spin–orbit coupling and off-mesh edges from a simpler hybrid.", "caveats": ["With r²SCAN's permittivity in place of a hybrid's, this version's gaps lay 0.1 eV under the published method's on average in 16 solids, and 0.3 eV under at most."]}, "notes": ["The crystal as relaxed in r²SCAN was calculated, with no atom moved, in a hybrid based on PBE whose share of exact exchange changes smoothly with the distance between electrons, from one value to another, and is half-way at 1.3 Å. That distance, set by a range parameter of 0.2 per bohr, is held fixed. Quantum ESPRESSO and Wannier90 tuned the share, and our DFT code gave the bands.", "None of the solids behind this hybrid's stated error has an element beyond Ba, so its error here may be larger."], "values": {"band_gap_by_the_optimally_tuned_hybrid_in_eV": 1.7, "excess_of_the_least_direct_gap_over_the_band_gap_by_the_optimally_tuned_hybrid_in_eV": 0.15, "tuned_share_of_exact_exchange_at_short_range_in_%": 26.5, "spread_of_the_Wannier_function_that_it's_tuned_on_in_Å²": 1.14}, "structure": {"cell": {"a": 8.125, "b": 8.349, "c": 6.013, "beta": 132.51}, "sites": [["Pb", "4e", 0, 0.3769, 0.25], ["Cu", "4a", 0, 0, 0], ["Cu", "4c", 0.25, 0.25, 0], ["O", "8f", 0.1709, 0.1803, 0.2074]], "relaxed_in": "r²SCAN", "starting_structure": "a measured one from the Crystallography Open Database"}, "notes_on_the_results": {"notes": ["At long range the share is 12.5%, the inverse of the electronic permittivity, which by perturbation theory in r²SCAN is 7.98, the mean of the principal values 7.56, 8.01 and 8.36.", "The share at short range was tuned on a Wannier function of the topmost isolated valence bands (16 per formula unit). Of the functions nearest to Cu, which make up 76% of the levels near the valence top, it had the highest mean level in a first trial. Its centre is at Cu, and its spread is 1.14 Å².", "In exact theory, taking an electron out of the highest filled level costs just that level's depth. A solid's bands are too spread out to show whether a hybrid obeys this, so it is asked of the function. In a cell of 40 atoms, with 0.31 eV added for the hole's periodic images, taking the electron out cost 0.08 eV more than the depth at a share of 25%, and 0.13 eV less than the depth at a share of 29%. A straight line through those gives the tuned share, 26.5%. An error of a tenth in the images' term would move that by 0.6 points.", "Band gap in the tuned hybrid, with spin–orbit coupling: 1.70 eV, indirect, from the zone-boundary point k = (0.5, 0.5, 0) to the zone-boundary point k = (0, 1, 0). The least direct gap is 1.84 eV, at the zone-boundary point k = (0, 1, 0). Without the coupling the band gap is 1.81 eV. The change that the coupling makes was found on a coarser k-mesh. Here k is in the reciprocal axes of the conventional cell."]}, "run_times": {"this_calculation": ["Our DFT code, r²SCAN DFPT permittivity and Born charges with their ground state (10 atoms, 144 k-points, further k-points of its own for the field's response): 32 s on 16 vCPUs (AMD EPYC).", "pydefect, image-charge correction: 3 s on 4 vCPUs (Intel Xeon).", "Our DFT code, PBE-based global hybrid single point, 2 runs (10 atoms): 40 s (90 k-points) and 45 s (5×5×5 k-mesh) on 16 vCPUs (AMD EPYC).", "Our DFT code, PBE-based global hybrid single point with band energies, 2 runs (10 atoms): 83 s (90 k-points, bands at 6 k-points) and 2.1 min (5×5×5 k-mesh, bands at 7 k-points) on 16 vCPUs (AMD EPYC).", "Our DFT code, range-separated hybrid single point, 2 runs (10 atoms): 46 s (90 k-points) and 49 s (5×5×5 k-mesh) on 16 vCPUs (AMD EPYC).", "Our DFT code, PBE-based global hybrid+SOC single point with band energies (10 atoms, 90 k-points, bands at 3 k-points): 8.1 min on 32 vCPUs (Intel Xeon)."]}}